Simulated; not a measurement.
{"formula": "Ti4AuInN2", "space_group": "P-6m2", "property": "electron–phonon coupling and superconductivity", "method": {"name": "Harmonic phonons and their coupling to the electrons by linear response in PBEsol, with spin–orbit coupling, and then the isotropic Eliashberg equations, with an assumed μ* of 0.13, the conventional value (arXiv:cond-mat/9604124), which we take at the phonons' root mean square energy", "program": "dft", "known_error": "In our tests on 11 heavy superconductors it gave 0.4 to 3.4 times the measured transition temperatures, and typically 0.8 times."}, "notes": ["The mesh of phonons stands for a supercell 12 Å wide. The electrons' smearing of 0.4 eV, with which the phonons were calculated, can hide a weak charge-density wave. For the sums over the Fermi surface, the phonons and their coupling were interpolated onto a much denser mesh.", "Spin fluctuations are left out, and if they are strong here they would lower the transition, or remove it.", "A transition temperature of zero means that none was found down to 0.1 K.", "Our own script gets the gap at 0 K, which is Δ and not 2Δ, from the isotropic transition by Mitrović's fit, the coherence length from that gap, and the penetration depth from λ and the plasma energy, as means over directions for a crystal without defects.", "It's in PBEsol since we don't run r²SCAN's linear response with spin–orbit coupling."], "caution": "Some of these results are doubtful; see the notes after them.", "values": {"electron_phonon_coupling_lambda": 0.34, "lambda_by_the_element_that_moves": {"Ti": 0.21, "Au": 0.05, "In": 0.03, "N": 0.05}, "three_lowest_branches_share_of_lambda_percent": 16, "most_strongly_coupled_share_of_the_zone_that_gives_half_of_lambda_percent": 43, "superconducting_temperature_K": 0.1, "superconducting_temperature_at_other_mu_star_K": {"0.10": 0.37, "0.16": 0}, "superconducting_temperature_anisotropic_K": 0.15, "superconducting_temperature_by_mcmillans_formula_K": 0.13, "superconducting_temperature_by_allen_and_dynes_formula_K": 0.13, "superconducting_gap_meV": 0.015, "london_penetration_depth_nm": 80, "coherence_length_nm": 2800, "sommerfeld_coefficient_with_phonon_enhancement_mJ_per_K2_per_mol_of_formula_units": 14, "states_of_both_spins_at_fermi_level_per_eV_per_atom": 0.54, "plasma_energy_eV": 2.8, "root_mean_square_fermi_speed_1e6_m_per_s": 0.28, "coupling_weighted_logarithmic_mean_phonon_energy_meV": 27, "coupling_weighted_root_mean_square_phonon_energy_meV": 37, "lambda_times_mean_square_phonon_energy_meV2": 470, "phonon_energy_below_which_half_of_lambda_lies_meV": 31, "highest_phonon_energy_meV": 75}, "structure": {"cell": {"a": 3.057, "c": 13.673}, "sites": [["Ti", "2g", 0, 0, 0.3251], ["Ti", "2h", "1/3", "2/3", 0.1627], ["Au", "1a", 0, 0, 0], ["In", "1d", "1/3", "2/3", 0.5], ["N", "2i", "2/3", "1/3", 0.244]], "relaxed_in": "r²SCAN", "starting_structure": "a calculated one from the Open Quantum Materials Database"}, "ground_state": {"method": "r²SCAN", "program": "dft", "energy_above_hull_meV_per_atom": 18, "magnetic_order": "none"}, "notes_on_the_results": {"notes": ["The values aren't for the structure given, but for the one to which it relaxes again in PBEsol without spin–orbit coupling, where its volume is 2.1% smaller.", "The anisotropic transition temperature is from equations that let the gap vary over the Fermi surface, and follow the density of states away from the Fermi level. At a quarter of that temperature, the middle 90% of the states at the Fermi level have gaps of 0.015 to 0.028 meV, a spread of 63% of their mean. With a transition under 1 K, that spread is unsure, and isn't among the values.", "With an eighth of the points on the mesh for the Fermi surface, λ comes out within 1%, and the transition 0.1 K lower. The full mesh's density of states is within 3% of the converged one. The phonons' own mesh wasn't refined. At q = (0, 0, 0.5) and q = (0.5, 0, 0.5) in the reciprocal axes of the cell that is given, where a distortion would double the primitive cell, the phonons are merely interpolated, so an instability there could be missed."]}, "run_times": {"this_property": ["PBEsol single point, 2 runs (8 atoms): 5 s (128 k-points) and 17 s (1,024 k-points) on 4 vCPUs (Intel Xeon).", "PBEsol relaxation (8 atoms, 432 k-points, 6 steps): 20 s on 4 vCPUs (Intel Xeon).", "PBEsol+SOC DFPT electron–phonon coupling with its ground state, Boltzmann resistivity and Eliashberg equations (8 atoms, 432 k-points, 16-point q-mesh, 8,192-point fine k- and q-mesh): 47 min on 60 vCPUs (Intel Xeon).", "Together these used 47 vCPU-hours."]}}